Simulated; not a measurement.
{"series": "The ions of MMe3(NC4H8), in the gas", "what_changes": "the central atom, M", "about": "These values are gathered from the members' own records, and the series may have further members that aren't given here. A pair of members is compared in the methods that have both. The methods disagree on it if two put it in opposite orders, each by more than any stated margin, and it's otherwise too close to tell if one is within that margin. Signs are counted likewise. A percentage is null where the mean size is within the margin. Agreement between methods doesn't show that they're right.", "quantities": [{"quantity": "the vertical ionisation energy, in eV", "methods_and_checks": ["Single points in PySCF, in a triple-zeta basis with diffuse functions (quadruple zeta for CCSD(T)), on ωB97X-D3(BJ) structures, with a shared spin–orbit shift and, unless the value is vertical, zero-point energy. A member may never have been made. The check that follows covers only the members that are marked as within it. On 58 measured vertical ionisation energies of main-group molecules (all closed-shell, and mostly halides, hydrides and organics), ωB97M-V is off by a mean of 0.14 eV (1.3%), which passes the limit of 3% that was set beforehand, as do its trends."], "members": [{"member": "SiMe3(NC4H8)", "ωB97M-V": 7.97, "PBE0-D3(BJ)": 7.75, "r²SCAN-D4": 7.64, "B2GP-PLYP-D3(BJ)": 7.97, "CCSD(T)": 8.07}, {"member": "GeMe3(NC4H8)", "ωB97M-V": 7.78, "PBE0-D3(BJ)": 7.58, "r²SCAN-D4": 7.48, "B2GP-PLYP-D3(BJ)": 7.78}, {"member": "SnMe3(NC4H8)", "ωB97M-V": 7.56, "PBE0-D3(BJ)": 7.37, "r²SCAN-D4": 7.27, "B2GP-PLYP-D3(BJ)": 7.56}], "agreement": {"margin": 0.05, "all methods": {"on_each_member's_sign": {"agree": 3, "disagree": 0}, "on_each_pair's_order": {"agree": 3, "disagree": 0}}, "PBE0-D3(BJ) against ωB97M-V": {"on_each_member's_sign": {"agree": 3, "disagree": 0}, "on_each_pair's_order": {"agree": 3, "disagree": 0}, "mean_difference": -0.203, "mean_absolute_difference_as_percent_of_the_mean_size": 2.6, "mean_absolute_difference_in_changes_between_members_as_percent_of_their_mean_size": 7.3}, "r²SCAN-D4 against ωB97M-V": {"on_each_member's_sign": {"agree": 3, "disagree": 0}, "on_each_pair's_order": {"agree": 3, "disagree": 0}, "mean_difference": -0.307, "mean_absolute_difference_as_percent_of_the_mean_size": 3.9, "mean_absolute_difference_in_changes_between_members_as_percent_of_their_mean_size": 9.8}, "B2GP-PLYP-D3(BJ) against ωB97M-V": {"on_each_member's_sign": {"agree": 3, "disagree": 0}, "on_each_pair's_order": {"agree": 3, "disagree": 0}, "mean_difference": 0.0, "mean_absolute_difference_as_percent_of_the_mean_size": 0.0, "mean_absolute_difference_in_changes_between_members_as_percent_of_their_mean_size": 0.0}}}, {"quantity": "the adiabatic ionisation energy, in eV", "methods_and_checks": ["Single points in PySCF, in a triple-zeta basis with diffuse functions (quadruple zeta for CCSD(T)), on ωB97X-D3(BJ) structures, with a shared spin–orbit shift and, unless the value is vertical, zero-point energy. A member may never have been made. Each ion has the lowest form that any start reached. Other isomers weren't searched for, and may lie lower. The check that follows covers only the members that are marked as within it. On 34 measured adiabatic ionisation energies of main-group molecules (mostly small hydrides, halides and alkyls, and none of Ga, In, Sn or Zn), ωB97M-V is off by a mean of 0.16 eV (1.6%), which passes the limit of 3% that was set beforehand, as do its trends."], "members": [{"member": "SiMe3(NC4H8)", "ωB97M-V": 7.26, "PBE0-D3(BJ)": 7.07, "r²SCAN-D4": 6.97, "B2GP-PLYP-D3(BJ)": 7.26, "CCSD(T)": 7.38}, {"member": "GeMe3(NC4H8)", "ωB97M-V": 6.98, "PBE0-D3(BJ)": 6.8, "r²SCAN-D4": 6.72, "B2GP-PLYP-D3(BJ)": 6.98}, {"member": "SnMe3(NC4H8)", "ωB97M-V": 6.76, "PBE0-D3(BJ)": 6.59, "r²SCAN-D4": 6.51, "B2GP-PLYP-D3(BJ)": 6.76}], "agreement": {"margin": 0.05, "all methods": {"on_each_member's_sign": {"agree": 3, "disagree": 0}, "on_each_pair's_order": {"agree": 3, "disagree": 0}}, "PBE0-D3(BJ) against ωB97M-V": {"on_each_member's_sign": {"agree": 3, "disagree": 0}, "on_each_pair's_order": {"agree": 3, "disagree": 0}, "mean_difference": -0.18, "mean_absolute_difference_as_percent_of_the_mean_size": 2.6, "mean_absolute_difference_in_changes_between_members_as_percent_of_their_mean_size": 4.0}, "r²SCAN-D4 against ωB97M-V": {"on_each_member's_sign": {"agree": 3, "disagree": 0}, "on_each_pair's_order": {"agree": 3, "disagree": 0}, "mean_difference": -0.267, "mean_absolute_difference_as_percent_of_the_mean_size": 3.8, "mean_absolute_difference_in_changes_between_members_as_percent_of_their_mean_size": 8.0}, "B2GP-PLYP-D3(BJ) against ωB97M-V": {"on_each_member's_sign": {"agree": 3, "disagree": 0}, "on_each_pair's_order": {"agree": 3, "disagree": 0}, "mean_difference": 0.0, "mean_absolute_difference_as_percent_of_the_mean_size": 0.0, "mean_absolute_difference_in_changes_between_members_as_percent_of_their_mean_size": 0.0}}}, {"quantity": "the peak of the total cross section for ionisation by electrons, in Å²", "methods_and_checks": ["The binary-encounter-Bethe (BEB) model, on PySCF's Hartree–Fock orbitals with its threshold moved to DFT's ionisation energy, or on G₀W₀'s levels from ωB97X-D3(BJ). Both have core potentials beyond Ne. On 13 measured peak cross sections of main-group molecules (etchants, CO2 and halides of Si, Ga, Ge and Sn), BEB on Hartree–Fock's levels is off by a mean of 1.54 Å² (20.6%), and it misses the limits that were set beforehand (20% in values, 50% in their differences, and 85% of those with the right sign). On those 13, BEB on G₀W₀'s levels is off by 22.7%, and misses the limits too. On 7 more (alcohols, oxides of nitrogen and C2H2), which are too few to judge, the two are off by 12.5% and 20.6%, or 16.1% and 19.5% with a rough value for SiMe4."], "members": [{"member": "SiMe3(NC4H8)", "BEB on Hartree–Fock's levels": 23.9, "BEB on G₀W₀'s levels": 26.8}, {"member": "GeMe3(NC4H8)", "BEB on Hartree–Fock's levels": 24.3, "BEB on G₀W₀'s levels": 27.2}, {"member": "SnMe3(NC4H8)", "BEB on Hartree–Fock's levels": 25.1, "BEB on G₀W₀'s levels": 28.0}], "agreement": {"BEB on G₀W₀'s levels against BEB on Hartree–Fock's levels": {"on_each_member's_sign": {"agree": 3, "disagree": 0}, "on_each_pair's_order": {"agree": 3, "disagree": 0}, "mean_difference": 2.9, "mean_absolute_difference_as_percent_of_the_mean_size": 11.9, "mean_absolute_difference_in_changes_between_members_as_percent_of_their_mean_size": 0.0}}}, {"quantity": "the mean static electronic polarisability, in Å³", "methods_and_checks": ["ωB97M-V without its VV10 term, in PySCF, with all electrons in x2c-TZVPPall and diffuse functions. The polarisability is the electronic part alone, from the dipole in small static fields. The check that follows covers only the members that are marked as within it. On 16 measured polarisabilities (of hydrides, halides, three metallocenes and OsO4), ωB97M-V is off by a mean of 0.31 Å³ (3.6%), which passes the limit of 6% that was set beforehand, as do its trends."], "members": [{"member": "SiMe3(NC4H8)", "ωB97M-V": 17.4}, {"member": "GeMe3(NC4H8)", "ωB97M-V": 18.2}, {"member": "SnMe3(NC4H8)", "ωB97M-V": 19.7}]}]}